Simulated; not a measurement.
{"formula": "Au3GaAl2", "space_group": "P2_1/m", "property": "optical response and colour of a metal", "method": {"name": "r²SCAN", "program": "dft", "known_error": "In our tests on 21 metals, its reflectance near 633 nm missed the measured one by 4 percentage points in the median, but by 19 to 28 in copper, TiN and AuAl₂, and in an earlier test by 38 in VN."}, "notes": ["The spectrum is that of independent particles, without local fields or spin–orbit coupling. The free electrons' damping isn't calculated, but taken as 0.1 eV. The transitions between bands are smeared by 0.1 eV, and their lifetimes, which would smooth peaks and dips, are left out.", "A reflectance is a flat surface's at normal incidence, and the colour is that of its mirror reflection in daylight. They and ε are means over polarisations. The film is free-standing and has that mean ε, and the sunlight is AM1.5G. The sphere is far smaller than the wavelength, and a value for a range is a mean over photon energy. The dip is the lowest clear local minimum from 390 to 750 nm, and its place is only rough.", "r²SCAN puts the filled d bands of Au too high, so any transitions from them begin too low, in a true metal by some tenths of an eV.", "The lowest plasmon is taken as the first energy at which ε₁ rises through zero with an ε₂ under 2, or under 5 if that zero is sharp. The strongest peak of energy loss can lie far higher. Over 8 eV ε₁ often grazes zero, so the plasmon can be many eV wide, and another zero could have counted. Its energy hasn't been tested against measurement."], "values": {"unscreened_plasma_energy_of_free_electrons_eV": 5.53, "least_unscreened_plasma_energy_over_polarisations_eV": 4.4, "polarisation_of_plasmon_and_onset": "in the direction in which the crystal conducts best", "lowest_plasmon_eV": 13.19, "interband_onset_eV": null, "reflectance_percent": {"450 nm": 64, "550 nm": 63, "633 nm": 62, "650 nm": 62}, "permittivity_at_633_nm": {"ε1": -4.2, "ε2": 27}, "dip_in_reflectance": {"wavelength_nm": 620, "reflectance_percent": 62}, "interband_ε2": {"0.5 eV": 65, "0.75 eV": 50, "1 eV": 45, "1.25 eV": 32, "1.5 eV": 29, "2 eV": 26, "3 eV": 17, "5 eV": 4.7}, "plasmonic_quality_−ε1/ε2_at_633_nm": 0.16, "colour_CIELAB": {"L*": 83, "a*": 0, "b*": -1, "C*": 1}, "sunlight_absorbed_by_an_opaque_piece_percent": 33, "daylight_through_a_10_nm_film_percent": 16, "width_of_hyperbolic_range_eV": 0.0, "absorption_of_a_small_sphere_in_water_um2_per_um3": {"400 to 700 nm": 11, "700 to 1350 nm": 4.0}, "mean_interband_ε2_from_800_to_2500_nm": 42}, "structure": {"cell": {"a": 6.333, "b": 3.385, "c": 9.809, "beta": 100.6}, "sites": [["Au", "2e", 0.0863, 0.25, 0.1567], ["Au", "2e", 0.2949, 0.25, 0.825], ["Au", "2e", 0.3184, 0.25, 0.515], ["Ga", "2e", 0.9607, 0.25, 0.6197], ["Al", "2e", 0.4775, 0.25, 0.2868], ["Al", "2e", 0.6903, 0.25, 0.9639]], "relaxed_in": "r²SCAN", "starting_structure": "a calculated one from the Alexandria database"}, "ground_state": {"method": "r²SCAN", "program": "dft", "energy_above_hull_meV_per_atom": 7, "magnetic_order": "none"}, "notes_on_the_results": {"notes": ["The free electrons' plasma energy is 5.53 eV (6.2 perpendicular to the ab plane, 5.8 along b and 4.4 along a). The plasmon is given for light polarised in the direction in which the crystal conducts best. With the transitions between bands, the lowest plasmon lies at 13.19 eV, where that polarisation's ε₁ rises through zero and ε₂, with the free electrons' part, is 1.6.", "For light polarised in the direction in which the crystal conducts best, the ε₂ of the transitions between bands is already over 1 at 0.3 eV, the lowest energy that is looked at, so no onset is given. A clear window, in which it stays under 1 just above the plasmon, is looked for only where the plasmon lies under 5 eV.", "At 633 nm, by axis, ε is −9.4 + 26i at 3° from c, −8.5 + 27i along b and 5.1 + 28i nearly perpendicular to the bc plane. Depending on the polarisation, the reflectance runs from 56 to 65%, a contrast of 9 points.", "The absorption of a small sphere of it in water has no strong, clear peak between 0.5 and 5 eV, but rises to 114 μm² per μm³ by 5 eV. The sphere's plasmon needs ε₁ near −3.5 and a small ε₂.", "From 1.31 eV to 2.27 eV, ε₁ is negative for one polarisation and positive for another, and that is the widest of several such stretches. But to count as hyperbolic it has to be larger in size than ε₂ in both, and no such range is 0.05 eV wide. Within that stretch it comes nearest at 1.60 eV, where ε is −12 + 30i at 9° from c and 7.1 + 26i nearly perpendicular to the bc plane."]}, "run_times": {"this_property": ["r²SCAN single point with independent-particle optics (12 atoms, 294 k-points, 147-point k-mesh for the optics, 140 bands, k·p interpolation between the k-points): 38 s on 16 vCPUs (AMD EPYC)."]}}